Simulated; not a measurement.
{"formula": "K3Gd(PO4)2", "space_group": "P2_1/m", "property": "band gap and magnetic moments under pressure", "method": {"name": "r²SCAN, from cells of slightly less and more volume with the shape and atoms relaxed, at 0 K", "program": "dft", "known_error": "In our tests of r²SCAN on nine mostly stiff crystals without moments, the gap's dE/d ln V was on average 1.0 eV from the measured one and its dE/dP 7 meV per GPa, though a soft crystal's error per GPa can be many times that, and those tests say nothing of a magnet's slopes."}, "notes": ["The remaining notes are on the crystal's structure and ground state.", "The gap in r²SCAN is typically 20 to 30% too narrow, by our tests.", "r²SCAN can choose the wrong magnetic order, or give one to a crystal that really has none."], "caution": "The crystal's structure or ground state is in some doubt; see the notes after the results.", "values": {"gap_slope_with_pressure_meV_per_GPa": 45.5, "gap_slope_with_log_volume_eV": -2.64, "least_direct_gap_slope_with_log_volume_eV": -2.75, "log_moment_slope_with_log_volume": 0.0, "hydrostatic_bulk_modulus_GPa": 57.9}, "structure": {"cell": {"a": 7.394, "b": 5.634, "c": 9.44, "beta": 90.82}, "sites": [["K", "2e", 0.0059, 0.25, 0.1906], ["K", "2e", 0.299, 0.25, 0.918], ["K", "2e", 0.8642, 0.25, 0.5908], ["Gd", "2e", 0.5064, 0.25, 0.2904], ["P", "2e", 0.3104, 0.25, 0.5734], ["P", "2e", 0.7321, 0.25, 0.9116], ["O", "2e", 0.2164, 0.25, 0.4258], ["O", "2e", 0.515, 0.25, 0.546], ["O", "2e", 0.6744, 0.25, 0.0684], ["O", "2e", 0.9374, 0.25, 0.8984], ["O", "4f", 0.2562, 0.0264, 0.6578], ["O", "4f", 0.3471, 0.5266, 0.1627]], "relaxed_in": "r²SCAN", "starting_structure": "a measured one from the Crystallography Open Database"}, "ground_state": {"method": "r²SCAN", "program": "dft", "energy_above_hull_meV_per_atom": 0, "band_gap_eV": 4.51, "magnetic_order": "ferromagnetic", "kind_of_order_is_decided_in_this_method": false}, "notes_on_the_results": {"notes": ["With 2% less and more volume (steps of 0.02 in ln V), and the shape and atoms relaxed, in the same magnetic order, the pressure changes by +1.23 and −1.08 GPa, which is a bulk modulus of 57.9 GPa. Each 1% of volume changes a by 0.46%, b by 0.34% and c by 0.20%, and the angles too.", "The r²SCAN gap changes by +53 meV when squeezed and by −52 meV when stretched, so dE/d ln V is −2.64 eV and dE/dP is 45.5 meV per GPa.", "The least direct gap changes by +56 meV when squeezed and by −54 meV when stretched, so its dE/d ln V is −2.75 eV and its dE/dP is 47.6 meV per GPa.", "The integral of the spin density's size, which is 0.50 μB per atom, changes by −0.01% when squeezed and by +0.01% when stretched, so d ln m/d ln V is 0.00. The net moment doesn't change.", "The remaining notes are on the crystal's structure and ground state.", "The magnetic order is undecided, since the lowest states are too close to rank with confidence."]}, "run_times": {"this_property": ["r²SCAN relaxation in a fixed cell, 9 runs (28 atoms, 96 k-points, spin-polarised): from 39 s (3 steps) to 1.7 min (6 steps) on 16 vCPUs (AMD EPYC), summing to 8.9 min.", "r²SCAN single point with band energies, 3 runs (28 atoms, 96 k-points, spin-polarised): from 32 s (bands at 34 k-points) to 37 s (bands at 33 k-points) on 16 vCPUs (AMD EPYC), summing to 1.7 min.", "Together these used 2.8 vCPU-hours."]}}